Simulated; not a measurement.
{"material": "Ru₂Si on c-BN(001)", "family": "contacts to nitride semiconductors", "design": {"semiconductor": "c-BN", "face": "(001)", "contact": "Ru2Si"}, "name": "Ru₂Si on c-BN(001)", "semiconductor": "c-BN", "semiconductor_face": "(001)", "contact": "Ru2Si", "contact_structure": "Co₂Si type", "contact_space_group": "Pnma", "spin": "none, so any magnetic order is left out", "terminating_element": null, "segregated_element": null, "method": "Periodic cells of alternating semiconductor and contact, each with two interfaces and its own orientation of the contact, which takes the strain. The learned potential PET-MAD chose each cell's endings and arrangement. Our DFT code then relaxed all but the semiconductor's middle in r²SCAN (PAW, 480 eV). A barrier joins r²SCAN's Fermi level to the bulk's HSE06 band edges through the electrostatic potential in that middle, with spin–orbit coupling in the valence edge. It and the interface energy are means of the cell's two interfaces. The interface energy is against the bulk semiconductor and the strained contact, whose strain energy is the learned potential's, at the chemical potentials given, which are in the middle of any range that is left free, and against the pure element for any added atoms. That with no reservoir has each cell at the potentials that favour it least, of those that the two crystals allow. A relaxation has settled once its forces are under 0.12 eV/Å and the next step promises under 0.03 eV, or once they are under 0.35 eV/Å and two steps have gained under 0.03 eV.", "check_against_measurements": {"summary": "This method failed its comparison with measurements on such contacts. Against published electron barriers of 13 contacts on GaN and AlN, it was 1.16 eV off (root mean square), though studies of n-type and p-type layers differ by more than that among themselves. Within one study, the difference between two contacts was 1.00 eV off, which is worse than the 0.42 eV of predicting none. AlGaN₂, BN, most compounds and interface energies are unchecked. That comparison came before the search was made to favour stoichiometric faces, and a rerun of most of its cases was still worse than predicting none. The calculated gaps of GaN and AlN are 3.15 and 5.61 eV, against a measured 3.43 (Liu et al., MRS Proceedings) and 6.02 (Physical Review B 82, 075208, 2010). So these values are this method's, and aren't known to be a real contact's.", "properties": {}}, "notes": ["every interface is clean and at 0 K; the search lets the outer 3 to 4 Å of each crystal mix, which for a reactive metal can take up most or all of the contact, as that may be only 11 Å thick", "the search is short and can miss the lowest arrangement, and the barriers have no image lowering or band bending", "the k-mesh is shifted to leave out the zone's centre, so states at a band's very edge aren't sampled; a negative barrier means that the Fermi level lies in the band, and its size is rough", "VASP supplied the band edges' small steps from the k-mesh to the true extrema, and the spin–orbit shift", "in choosing the cells, any more or less N than a stoichiometric face has was priced at whichever end of the semiconductor's range of chemical potentials favours it least"], "electron_barrier_eV": 3.36, "hole_barrier_eV": 2.42, "hse06_band_gap_eV": 5.78, "interface_energy_J_per_m2": 4.38, "interface_energy_with_no_reservoir_J_per_m2": 4.47, "values_are": "means over the cells", "cells_without_a_result": 0, "barrier_standard_error_eV": 0.19, "barrier_standard_error_is": "from the 0.27 eV by which such a contact's cells usually scatter", "chemical_potentials_against_the_elements_eV": {"B": -1.32, "N": -1.32, "Ru": -0.3, "Si": -0.6}, "cells": [{"contact_face": "(010)", "contact_strains_percent": [3.7, -2.9], "area_angstrom2": 39.2, "formula": "B60N60Ru32Si16", "electron_barrier_eV": 3.39, "hole_barrier_eV": 2.39, "interface_energy_J_per_m2": 4.34, "rough_electron_barriers_at_the_semiconductors_upper_and_lower_faces_from_the_field_in_its_middle_eV": [3.48, 3.31], "k_mesh": [6, 4, 1], "largest_force_eV_per_angstrom": 0.265, "relaxation_settled": true, "thickest_mixed_layer_angstrom": 0.0, "contact_atoms": 48, "contact_atoms_over_3.6_angstrom_from_the_semiconductors": 30, "structure_from_the_learned_potential": {"lattice_angstrom": [[5.11, 0.0, 0.0], [0.0, 7.665, 0.0], [1.199, 2.604, 34.475]], "species": ["Ru", "Ru", "Si", "Ru", "Ru", "Si", "Ru", "Si", "Si", "Ru", "Ru", "Ru", "N", "N", "N", "B", "B", "B", "B", "B", "B", "N", "N", "N", "N", "N", "N", "B", "B", "B", "B", "B", "B", "N", "N", "N", "N", "N", "N", "B", "B", "B", "B", "B", "B", "N", "N", "N", "N", "N", "N", "B", "B", "B", "B", "B", "B", "N", "N", "N", "N", "N", "N", "B", "B", "B", "B", "B", "B", "N", "N", "N", "N", "N", "N", "B", "B", "B", "B", "B", "B", "N", "N", "N", "N", "N", "N", "B", "B", "B", "B", "B", "B", "N", "N", "N", "N", "N", "N", "B", "B", "B", "B", "B", "B", "N", "N", "N", "N", "N", "N", "B", "B", "B", "B", "B", "B", "N", "N", "N", "N", "N", "N", "B", "B", "B", "B", "B", "B", "N", "N", "N", "Ru", "Ru", "Ru", "Si", "Si", "Ru", "Ru", "Ru", "Si", "Ru", "Ru", "Si", "Si", "Si", "Ru", "Ru", "Ru", "Ru", "Ru", "Ru", "Ru", "Si", "Ru", "Si", "Si", "Si", "Ru", "Ru", "Ru", "Ru", "Ru", "Ru", "Ru", "Si", "Ru", "Si"], "cartesian_positions_angstrom": [[3.002, 5.368, -11.414], [0.448, 4.788, -11.411], [4.803, 2.471, -11.421], [4.893, 7.48, -11.384], [2.225, 2.628, -11.363], [2.256, 0.02, -11.29], [3.721, 1.488, -9.561], [4.053, 6.549, -9.436], [1.341, 3.529, -9.433], [1.208, 0.707, -9.148], [3.901, 4.295, -9.111], [1.304, 5.75, -8.93], [3.829, 7.66, -8.079], [1.283, 2.482, -8.013], [3.834, 2.631, -7.95], [0.04, 5.097, -7.249], [2.52, 5.091, -7.248], [2.578, 0.011, -7.238], [5.063, 0.023, -7.21], [2.548, 2.548, -7.158], [0.013, 2.55, -7.167], [2.553, 6.374, -6.355], [5.108, 6.382, -6.345], [0.022, 3.856, -6.307], [2.538, 3.858, -6.307], [2.542, 1.256, -6.293], [0.004, 1.264, -6.284], [1.282, 6.384, -5.422], [3.838, 3.851, -5.41], [3.829, 6.388, -5.418], [1.275, 1.269, -5.394], [1.275, 3.851, -5.393], [3.828, 1.266, -5.389], [3.834, 2.564, -4.515], [1.277, 7.656, -4.513], [3.833, 5.12, -4.516], [3.832, 7.651, -4.506], [1.279, 5.124, -4.51], [1.275, 2.56, -4.51], [2.555, -0.011, -3.608], [2.553, 2.558, -3.616], [2.556, 5.119, -3.606], [5.111, -0.009, -3.609], [5.112, 2.557, -3.612], [5.113, 5.118, -3.606], [2.555, 1.278, -2.71], [2.555, 3.832, -2.71], [2.555, 6.387, -2.71], [5.11, 1.278, -2.71], [5.11, 3.832, -2.71], [5.11, 6.387, -2.71], [3.832, 6.387, -1.807], [3.832, 1.278, -1.807], [3.832, 3.832, -1.807], [1.278, 6.387, -1.807], [1.278, 1.278, -1.807], [1.278, 3.832, -1.807], [3.832, 7.665, -0.903], [3.832, 2.555, -0.903], [3.832, 5.11, -0.903], [1.278, 7.665, -0.903], [1.278, 2.555, -0.903], [1.278, 5.11, -0.903], [0.0, 5.11, 0.0], [0.0, 0.0, 0.0], [0.0, 2.555, 0.0], [2.555, 5.11, 0.0], [2.555, 0.0, 0.0], [2.555, 2.555, 0.0], [0.0, 6.387, 0.903], [0.0, 1.278, 0.903], [0.0, 3.832, 0.903], [2.555, 6.387, 0.903], [2.555, 1.278, 0.903], [2.555, 3.832, 0.903], [1.278, 3.832, 1.807], [1.278, 6.387, 1.807], [1.278, 1.278, 1.807], [3.832, 3.832, 1.807], [3.832, 6.387, 1.807], [3.832, 1.278, 1.807], [1.278, 5.11, 2.71], [1.278, 7.665, 2.71], [1.278, 2.555, 2.71], [3.832, 5.11, 2.71], [3.832, 7.665, 2.71], [3.832, 2.555, 2.71], [2.557, 2.556, 3.612], [2.557, 5.113, 3.612], [2.558, -0.002, 3.61], [-0.0, 2.557, 3.605], [-0.0, 5.113, 3.605], [-0.001, 0.001, 3.611], [-0.006, 6.384, 4.511], [-0.001, 1.283, 4.508], [5.105, 3.835, 4.502], [2.553, 3.834, 4.512], [2.556, 6.388, 4.514], [2.554, 1.277, 4.511], [1.274, 1.276, 5.41], [1.276, 6.379, 5.407], [3.831, 6.388, 5.416], [1.269, 3.837, 5.404], [3.836, 3.841, 5.412], [3.835, 1.285, 5.414], [1.269, 2.568, 6.3], [1.27, 7.655, 6.302], [1.272, 5.103, 6.317], [3.83, 7.668, 6.311], [3.84, 2.566, 6.315], [3.836, 5.111, 6.323], [2.543, 7.674, 7.193], [2.545, 2.558, 7.194], [2.556, 5.104, 7.203], [0.001, 7.662, 7.208], [0.002, 5.118, 7.224], [0.011, 2.556, 7.217], [2.546, 6.386, 8.066], [2.521, 1.305, 8.094], [0.013, 1.254, 8.106], [2.562, 3.809, 8.125], [0.018, 3.859, 8.141], [-0.012, 6.396, 8.152], [3.814, 1.285, 8.975], [1.304, 6.364, 9.0], [3.787, 6.426, 9.013], [1.269, 1.254, 9.03], [1.303, 3.868, 9.028], [3.848, 3.788, 9.026], [3.63, 0.032, 9.771], [3.965, 2.515, 9.828], [1.444, 5.134, 9.834], [1.802, 7.644, 10.762], [3.292, 5.249, 10.899], [0.704, 2.359, 10.933], [0.463, 4.76, 11.218], [2.985, 2.888, 11.22], [4.242, 0.084, 11.607], [2.641, 1.441, 13.099], [4.369, 3.592, 13.102], [2.685, 6.398, 13.092], [1.818, 4.071, 13.123], [0.147, 6.187, 13.127], [0.277, 1.368, 13.219], [0.781, 4.962, 15.168], [3.323, 2.688, 15.116], [1.661, 7.391, 15.087], [4.216, 0.292, 15.088], [3.459, 5.283, 15.084], [0.909, 2.442, 15.187], [1.896, 4.135, 17.147], [0.093, 6.252, 17.111], [2.661, 1.441, 17.119], [2.78, 6.545, 17.101], [4.437, 3.575, 17.133], [0.218, 1.126, 17.117], [0.763, 5.003, 19.111], [3.325, 2.72, 19.114], [1.668, 7.409, 19.123], [4.222, 0.295, 19.126], [3.464, 5.297, 19.114], [0.898, 2.401, 19.105], [1.91, 4.128, 21.056], [0.075, 6.244, 21.121], [2.664, 1.473, 21.11], [2.788, 6.558, 21.112], [4.465, 3.548, 21.115], [0.261, 1.143, 21.12]]}, "structure_relaxed_in_r2scan": {"lattice_angstrom": [[5.11, 0.0, 0.0], [0.0, 7.665, 0.0], [1.137, 2.522, 34.491]], "species": ["Ru", "Ru", "Si", "Ru", "Ru", "Si", "Ru", "Si", "Si", "Ru", "Ru", "Ru", "N", "N", "N", "B", "B", "B", "B", "B", "B", "N", "N", "N", "N", "N", "N", "B", "B", "B", "B", "B", "B", "N", "N", "N", "N", "N", "N", "B", "B", "B", "B", "B", "B", "N", "N", "N", "N", "N", "N", "B", "B", "B", "B", "B", "B", "N", "N", "N", "N", "N", "N", "B", "B", "B", "B", "B", "B", "N", "N", "N", "N", "N", "N", "B", "B", "B", "B", "B", "B", "N", "N", "N", "N", "N", "N", "B", "B", "B", "B", "B", "B", "N", "N", "N", "N", "N", "N", "B", "B", "B", "B", "B", "B", "N", "N", "N", "N", "N", "N", "B", "B", "B", "B", "B", "B", "N", "N", "N", "N", "N", "N", "B", "B", "B", "B", "B", "B", "N", "N", "N", "Ru", "Ru", "Ru", "Si", "Si", "Ru", "Ru", "Ru", "Si", "Ru", "Ru", "Si", "Si", "Si", "Ru", "Ru", "Ru", "Ru", "Ru", "Ru", "Ru", "Si", "Ru", "Si", "Si", "Si", "Ru", "Ru", "Ru", "Ru", "Ru", "Ru", "Ru", "Si", "Ru", "Si"], "cartesian_positions_angstrom": [[3.005, 5.45, -11.376], [0.475, 4.885, -11.37], [4.772, 2.572, -11.403], [4.85, 7.553, -11.426], [2.224, 2.673, -11.379], [2.252, 0.098, -11.31], [3.727, 1.51, -9.564], [4.118, 6.578, -9.438], [1.345, 3.542, -9.425], [1.2, 0.72, -9.184], [3.895, 4.313, -9.143], [1.334, 5.777, -8.916], [3.831, 7.671, -8.088], [1.275, 2.483, -8.029], [3.84, 2.65, -7.974], [0.028, 5.091, -7.252], [2.531, 5.081, -7.246], [2.566, 0.021, -7.256], [5.079, 0.034, -7.227], [2.549, 2.544, -7.182], [0.009, 2.553, -7.183], [2.547, 6.379, -6.363], [5.108, 6.381, -6.358], [0.02, 3.858, -6.307], [2.54, 3.852, -6.313], [2.548, 1.257, -6.298], [0.003, 1.266, -6.293], [1.273, 6.378, -5.434], [3.831, 3.847, -5.418], [3.833, 6.389, -5.43], [1.275, 1.268, -5.407], [1.28, 3.848, -5.404], [3.83, 1.266, -5.411], [3.833, 2.556, -4.518], [1.279, 7.652, -4.519], [3.832, 5.119, -4.52], [3.829, 7.66, -4.514], [1.276, 5.118, -4.513], [1.278, 2.558, -4.512], [2.552, -0.006, -3.61], [2.553, 2.557, -3.612], [2.553, 5.114, -3.611], [5.112, -0.006, -3.612], [5.113, 2.556, -3.612], [5.11, 5.114, -3.61], [2.555, 1.278, -2.71], [2.555, 3.832, -2.71], [2.555, 6.387, -2.71], [5.11, 1.278, -2.71], [5.11, 3.832, -2.71], [5.11, 6.387, -2.71], [3.832, 6.387, -1.807], [3.832, 1.278, -1.807], [3.832, 3.832, -1.807], [1.278, 6.387, -1.807], [1.278, 1.278, -1.807], [1.278, 3.832, -1.807], [3.832, 7.665, -0.903], [3.832, 2.555, -0.903], [3.832, 5.11, -0.903], [1.278, 7.665, -0.903], [1.278, 2.555, -0.903], [1.278, 5.11, -0.903], [0.0, 5.11, 0.0], [0.0, 0.0, 0.0], [0.0, 2.555, 0.0], [2.555, 5.11, 0.0], [2.555, 0.0, 0.0], [2.555, 2.555, 0.0], [0.0, 6.387, 0.903], [0.0, 1.278, 0.903], [0.0, 3.832, 0.903], [2.555, 6.387, 0.903], [2.555, 1.278, 0.903], [2.555, 3.832, 0.903], [1.278, 3.832, 1.807], [1.278, 6.387, 1.807], [1.278, 1.278, 1.807], [3.832, 3.832, 1.807], [3.832, 6.387, 1.807], [3.832, 1.278, 1.807], [1.278, 5.11, 2.71], [1.278, 7.665, 2.71], [1.278, 2.555, 2.71], [3.832, 5.11, 2.71], [3.832, 7.665, 2.71], [3.832, 2.555, 2.71], [2.555, 2.556, 3.612], [2.556, 5.106, 3.612], [2.556, 0.007, 3.613], [0.0, 2.555, 3.61], [-0.001, 5.109, 3.61], [-0.0, 0.005, 3.611], [-0.003, 6.388, 4.508], [-0.001, 1.282, 4.515], [5.109, 3.832, 4.51], [2.552, 3.83, 4.518], [2.554, 6.388, 4.507], [2.551, 1.284, 4.52], [1.271, 1.287, 5.42], [1.276, 6.386, 5.41], [3.83, 6.387, 5.415], [1.271, 3.831, 5.417], [3.836, 3.83, 5.418], [3.834, 1.287, 5.42], [1.271, 2.567, 6.328], [1.272, 7.664, 6.303], [1.277, 5.106, 6.316], [3.829, 7.671, 6.311], [3.837, 2.562, 6.337], [3.837, 5.103, 6.322], [2.545, 7.672, 7.199], [2.546, 2.558, 7.229], [2.557, 5.107, 7.213], [-0.002, 7.658, 7.212], [0.006, 5.117, 7.23], [0.009, 2.555, 7.244], [2.551, 6.386, 8.072], [2.523, 1.296, 8.113], [0.006, 1.246, 8.113], [2.574, 3.822, 8.153], [0.028, 3.866, 8.157], [-0.005, 6.391, 8.15], [3.818, 1.281, 8.994], [1.305, 6.38, 8.971], [3.789, 6.422, 9.023], [1.256, 1.24, 9.041], [1.312, 3.876, 9.055], [3.868, 3.801, 9.054], [3.626, 0.014, 9.79], [3.967, 2.512, 9.846], [1.44, 5.194, 9.888], [1.763, 7.605, 10.78], [3.269, 5.248, 10.991], [0.703, 2.318, 10.962], [0.419, 4.721, 11.207], [2.973, 2.866, 11.228], [4.177, 0.089, 11.634], [2.552, 1.42, 13.118], [4.308, 3.588, 13.111], [2.581, 6.442, 13.121], [1.753, 4.074, 13.133], [0.052, 6.145, 13.128], [0.188, 1.353, 13.24], [0.762, 4.992, 15.198], [3.265, 2.674, 15.11], [1.601, 7.398, 15.12], [4.168, 0.284, 15.103], [3.398, 5.293, 15.106], [0.832, 2.456, 15.191], [1.796, 4.117, 17.179], [0.018, 6.23, 17.148], [2.579, 1.431, 17.116], [2.685, 6.511, 17.116], [4.335, 3.575, 17.124], [0.12, 1.141, 17.116], [0.697, 5.007, 19.151], [3.276, 2.688, 19.102], [1.62, 7.405, 19.125], [4.175, 0.286, 19.12], [3.381, 5.29, 19.136], [0.828, 2.382, 19.116], [1.795, 4.124, 21.091], [-0.016, 6.261, 21.149], [2.589, 1.472, 21.12], [2.674, 6.542, 21.131], [4.353, 3.539, 21.094], [0.157, 1.132, 21.126]]}}, {"contact_face": "(001)", "contact_strains_percent": [-2.9, -4.3], "area_angstrom2": 39.2, "formula": "B51N51Ru33Si18", "electron_barrier_eV": 3.33, "hole_barrier_eV": 2.45, "interface_energy_J_per_m2": 4.42, "rough_electron_barriers_at_the_semiconductors_upper_and_lower_faces_from_the_field_in_its_middle_eV": [3.64, 3.03], "k_mesh": [6, 4, 1], "largest_force_eV_per_angstrom": 0.301, "relaxation_settled": true, "thickest_mixed_layer_angstrom": 0.0, "contact_atoms": 51, "contact_atoms_over_3.6_angstrom_from_the_semiconductors": 35, "structure_from_the_learned_potential": {"lattice_angstrom": [[5.11, 0.0, 0.0], [0.0, 7.665, 0.0], [0.825, -2.75, 32.507]], "species": ["Si", "Si", "Ru", "Ru", "Ru", "Si", "Ru", "Si", "Si", "Ru", "Ru", "Ru", "N", "N", "N", "B", "B", "B", "B", "B", "B", "N", "N", "N", "N", "N", "N", "B", "B", "B", "B", "B", "B", "N", "N", "N", "N", "N", "N", "B", "B", "B", "B", "B", "B", "N", "N", "N", "N", "N", "N", "B", "B", "B", "B", "B", "B", "N", "N", "N", "N", "N", "N", "B", "B", "B", "B", "B", "B", "N", "N", "N", "N", "N", "N", "B", "B", "B", "B", "B", "B", "N", "N", "N", "N", "N", "N", "B", "B", "B", "B", "B", "B", "N", "N", "N", "N", "N", "N", "B", "B", "B", "B", "B", "B", "N", "N", "N", "N", "N", "N", "B", "B", "B", "Si", "Ru", "Ru", "Ru", "Si", "Si", "Ru", "Ru", "Ru", "Si", "Si", "Ru", "Ru", "Ru", "Ru", "Si", "Si", "Ru", "Ru", "Ru", "Ru", "Si", "Si", "Ru", "Ru", "Ru", "Ru", "Si", "Si", "Ru", "Ru", "Ru", "Ru", "Si", "Si", "Ru", "Ru", "Ru", "Ru"], "cartesian_positions_angstrom": [[2.82, 3.364, -11.948], [2.874, 7.297, -11.874], [0.466, 7.24, -11.513], [0.442, 3.362, -11.415], [2.273, 5.319, -10.694], [4.653, 5.333, -10.511], [2.32, 1.506, -10.347], [4.866, 1.382, -10.19], [1.125, 3.863, -9.145], [3.925, 3.349, -9.114], [3.804, 7.093, -9.053], [1.255, 7.107, -8.918], [2.075, 2.575, -8.519], [3.829, 5.176, -7.981], [1.263, 5.201, -7.966], [0.009, 7.598, -7.247], [2.529, 7.582, -7.234], [2.664, 2.549, -7.209], [4.823, 2.638, -7.189], [2.557, 5.133, -7.162], [5.085, 5.164, -7.151], [5.102, 1.302, -6.441], [2.586, 1.244, -6.39], [-0.008, 3.83, -6.292], [2.545, 3.809, -6.292], [2.559, 6.398, -6.248], [5.101, 6.415, -6.248], [1.276, 1.286, -5.455], [3.829, 1.257, -5.425], [1.266, 3.816, -5.4], [3.814, 3.831, -5.378], [3.833, 6.395, -5.372], [1.274, 6.397, -5.377], [1.274, 0.02, -4.521], [3.828, 2.536, -4.519], [1.274, 2.542, -4.529], [3.837, 0.01, -4.506], [3.83, 5.105, -4.499], [1.276, 5.101, -4.51], [2.553, 0.01, -3.604], [2.548, 2.549, -3.607], [2.551, 5.109, -3.601], [5.113, 0.006, -3.601], [5.11, 2.548, -3.608], [5.112, 5.11, -3.602], [2.555, 1.278, -2.71], [2.555, 3.832, -2.71], [2.555, 6.387, -2.71], [5.11, 1.278, -2.71], [5.11, 3.832, -2.71], [5.11, 6.387, -2.71], [3.832, 6.387, -1.807], [3.832, 1.278, -1.807], [3.832, 3.832, -1.807], [1.278, 6.387, -1.807], [1.278, 1.278, -1.807], [1.278, 3.832, -1.807], [3.832, 7.665, -0.903], [3.832, 2.555, -0.903], [3.832, 5.11, -0.903], [1.278, 7.665, -0.903], [1.278, 2.555, -0.903], [1.278, 5.11, -0.903], [0.0, 5.11, 0.0], [0.0, 0.0, 0.0], [0.0, 2.555, 0.0], [2.555, 5.11, 0.0], [2.555, 0.0, 0.0], [2.555, 2.555, 0.0], [0.0, 6.387, 0.903], [0.0, 1.278, 0.903], [0.0, 3.832, 0.903], [2.555, 6.387, 0.903], [2.555, 1.278, 0.903], [2.555, 3.832, 0.903], [1.278, 3.832, 1.807], [1.278, 6.387, 1.807], [1.278, 1.278, 1.807], [3.832, 3.832, 1.807], [3.832, 6.387, 1.807], [3.832, 1.278, 1.807], [1.278, 5.11, 2.71], [1.278, 7.665, 2.71], [1.278, 2.555, 2.71], [3.832, 5.11, 2.71], [3.832, 7.665, 2.71], [3.832, 2.555, 2.71], [2.566, 2.557, 3.609], [2.564, 5.118, 3.611], [2.563, -0.011, 3.609], [-0.011, 2.555, 3.594], [-0.006, 5.119, 3.607], [-0.006, -0.014, 3.608], [5.101, 3.837, 4.489], [5.099, 1.271, 4.486], [2.573, 1.256, 4.502], [2.567, 3.853, 4.508], [5.105, 6.383, 4.541], [2.583, 6.386, 4.544], [1.273, 1.238, 5.351], [1.268, 3.875, 5.36], [1.319, 6.39, 5.42], [3.842, 1.243, 5.425], [3.842, 3.874, 5.424], [3.805, 6.386, 5.531], [1.327, 2.556, 6.204], [3.82, 2.559, 6.257], [1.218, 0.01, 6.258], [1.218, 5.109, 6.262], [3.86, 5.064, 6.449], [3.859, 0.048, 6.446], [2.564, 2.558, 7.09], [0.065, 7.449, 7.165], [0.064, 5.335, 7.166], [0.046, 2.53, 7.394], [2.279, 4.62, 7.976], [2.266, 0.5, 7.98], [0.424, 6.386, 9.039], [3.018, 2.562, 9.181], [3.184, 6.391, 9.249], [0.541, 2.564, 9.505], [3.896, 0.671, 10.377], [3.888, 4.447, 10.386], [1.24, 0.574, 10.526], [1.228, 4.545, 10.549], [2.292, 6.393, 11.538], [2.304, 2.558, 11.592], [4.874, 6.393, 12.01], [4.89, 2.564, 12.135], [3.682, 0.646, 12.844], [3.685, 4.476, 12.858], [1.267, 0.635, 13.262], [1.268, 4.485, 13.267], [3.09, 6.395, 14.153], [3.067, 2.558, 14.208], [0.65, 6.391, 14.56], [0.641, 2.56, 14.571], [4.569, 0.634, 15.387], [4.57, 4.488, 15.399], [2.013, 0.635, 15.888], [2.015, 4.489, 15.89], [3.194, 6.39, 16.736], [3.175, 2.562, 16.764], [0.528, 6.385, 17.16], [0.512, 2.561, 17.099], [3.82, 0.633, 18.009], [3.804, 4.482, 18.031], [1.124, 0.642, 18.444], [1.135, 4.47, 18.446], [2.309, 6.411, 19.312], [2.295, 2.536, 19.248], [4.864, 6.41, 19.802], [4.833, 2.57, 19.688]]}, "structure_relaxed_in_r2scan": {"lattice_angstrom": [[5.11, 0.0, 0.0], [0.0, 7.665, 0.0], [0.754, -2.764, 32.459]], "species": ["Si", "Si", "Ru", "Ru", "Ru", "Si", "Ru", "Si", "Si", "Ru", "Ru", "Ru", "N", "N", "N", "B", "B", "B", "B", "B", "B", "N", "N", "N", "N", "N", "N", "B", "B", "B", "B", "B", "B", "N", "N", "N", "N", "N", "N", "B", "B", "B", "B", "B", "B", "N", "N", "N", "N", "N", "N", "B", "B", "B", "B", "B", "B", "N", "N", "N", "N", "N", "N", "B", "B", "B", "B", "B", "B", "N", "N", "N", "N", "N", "N", "B", "B", "B", "B", "B", "B", "N", "N", "N", "N", "N", "N", "B", "B", "B", "B", "B", "B", "N", "N", "N", "N", "N", "N", "B", "B", "B", "B", "B", "B", "N", "N", "N", "N", "N", "N", "B", "B", "B", "Si", "Ru", "Ru", "Ru", "Si", "Si", "Ru", "Ru", "Ru", "Si", "Si", "Ru", "Ru", "Ru", "Ru", "Si", "Si", "Ru", "Ru", "Ru", "Ru", "Si", "Si", "Ru", "Ru", "Ru", "Ru", "Si", "Si", "Ru", "Ru", "Ru", "Ru", "Si", "Si", "Ru", "Ru", "Ru", "Ru"], "cartesian_positions_angstrom": [[2.786, 3.369, -11.938], [2.873, 7.297, -11.864], [0.456, 7.243, -11.548], [0.411, 3.384, -11.407], [2.234, 5.336, -10.721], [4.622, 5.353, -10.478], [2.278, 1.463, -10.301], [4.839, 1.398, -10.258], [1.118, 3.85, -9.158], [3.886, 3.304, -9.078], [3.801, 7.096, -9.072], [1.228, 7.1, -8.969], [2.029, 2.556, -8.497], [3.835, 5.162, -8.006], [1.267, 5.179, -7.983], [0.006, 7.594, -7.257], [2.535, 7.594, -7.256], [2.63, 2.544, -7.197], [4.862, 2.636, -7.207], [2.559, 5.133, -7.185], [5.087, 5.165, -7.168], [5.107, 1.295, -6.441], [2.587, 1.251, -6.385], [-0.004, 3.83, -6.301], [2.545, 3.811, -6.3], [2.554, 6.397, -6.272], [5.102, 6.412, -6.26], [1.276, 1.29, -5.47], [3.834, 1.262, -5.436], [1.27, 3.812, -5.405], [3.814, 3.839, -5.393], [3.827, 6.394, -5.392], [1.277, 6.404, -5.389], [1.275, 0.03, -4.523], [3.831, 2.547, -4.525], [1.276, 2.537, -4.522], [3.837, 0.009, -4.515], [3.828, 5.109, -4.495], [1.275, 5.104, -4.51], [2.554, 0.012, -3.612], [2.555, 2.546, -3.612], [2.548, 5.108, -3.605], [5.111, 0.01, -3.61], [5.106, 2.546, -3.613], [5.112, 5.107, -3.606], [2.555, 1.278, -2.71], [2.555, 3.832, -2.71], [2.555, 6.387, -2.71], [5.11, 1.278, -2.71], [5.11, 3.832, -2.71], [5.11, 6.387, -2.71], [3.832, 6.387, -1.807], [3.832, 1.278, -1.807], [3.832, 3.832, -1.807], [1.278, 6.387, -1.807], [1.278, 1.278, -1.807], [1.278, 3.832, -1.807], [3.832, 7.665, -0.903], [3.832, 2.555, -0.903], [3.832, 5.11, -0.903], [1.278, 7.665, -0.903], [1.278, 2.555, -0.903], [1.278, 5.11, -0.903], [0.0, 5.11, 0.0], [0.0, 0.0, 0.0], [0.0, 2.555, 0.0], [2.555, 5.11, 0.0], [2.555, 0.0, 0.0], [2.555, 2.555, 0.0], [0.0, 6.387, 0.903], [0.0, 1.278, 0.903], [0.0, 3.832, 0.903], [2.555, 6.387, 0.903], [2.555, 1.278, 0.903], [2.555, 3.832, 0.903], [1.278, 3.832, 1.807], [1.278, 6.387, 1.807], [1.278, 1.278, 1.807], [3.832, 3.832, 1.807], [3.832, 6.387, 1.807], [3.832, 1.278, 1.807], [1.278, 5.11, 2.71], [1.278, 7.665, 2.71], [1.278, 2.555, 2.71], [3.832, 5.11, 2.71], [3.832, 7.665, 2.71], [3.832, 2.555, 2.71], [2.564, 2.555, 3.616], [2.567, 5.118, 3.616], [2.567, -0.007, 3.616], [-0.012, 2.555, 3.603], [-0.01, 5.122, 3.615], [-0.01, -0.012, 3.616], [5.099, 3.838, 4.491], [5.098, 1.272, 4.492], [2.566, 1.257, 4.512], [2.566, 3.854, 4.512], [5.101, 6.387, 4.536], [2.579, 6.388, 4.541], [1.266, 1.245, 5.361], [1.266, 3.868, 5.361], [1.322, 6.387, 5.424], [3.84, 1.243, 5.437], [3.84, 3.867, 5.436], [3.805, 6.386, 5.532], [1.32, 2.556, 6.204], [3.816, 2.555, 6.277], [1.215, 0.002, 6.258], [1.216, 5.109, 6.259], [3.868, 5.06, 6.454], [3.871, 0.048, 6.453], [2.549, 2.554, 7.11], [0.074, 7.434, 7.152], [0.073, 5.34, 7.152], [0.062, 2.557, 7.397], [2.227, 4.638, 8.012], [2.227, 0.471, 8.011], [0.404, 6.388, 9.12], [2.962, 2.556, 9.167], [3.147, 6.387, 9.314], [0.435, 2.558, 9.528], [3.86, 0.67, 10.429], [3.856, 4.442, 10.437], [1.245, 0.58, 10.489], [1.243, 4.533, 10.496], [2.17, 6.391, 11.557], [2.205, 2.555, 11.579], [4.764, 6.389, 12.058], [4.801, 2.556, 12.164], [3.588, 0.648, 12.845], [3.591, 4.465, 12.858], [1.18, 0.636, 13.234], [1.177, 4.475, 13.234], [2.974, 6.39, 14.151], [2.95, 2.555, 14.204], [0.537, 6.386, 14.546], [0.537, 2.557, 14.56], [4.494, 0.625, 15.356], [4.494, 4.483, 15.37], [1.934, 0.62, 15.875], [1.937, 4.494, 15.871], [3.037, 6.386, 16.773], [3.034, 2.563, 16.746], [0.382, 6.385, 17.137], [0.378, 2.554, 17.05], [3.726, 0.648, 17.976], [3.72, 4.467, 18.01], [1.03, 0.644, 18.401], [1.059, 4.456, 18.364], [2.159, 6.405, 19.244], [2.181, 2.529, 19.182], [4.711, 6.405, 19.771], [4.73, 2.547, 19.655]]}}], "notes_on_the_results": {"notes": ["the search could add or remove atoms at the chemical potentials given, as if from a reservoir, and the interface energy includes what that gained; had the two crystals been their only source, with pure elements left over, the same cells would give 4.47 J/m², or less if those elements reacted in turn"]}, "run_times": ["structure search with the learned potential PET-MAD, 2 runs (153 to 168 atoms): 805 to 852 s each on 16 vCPUs (Intel Xeon).", "r²SCAN relaxation in our DFT code, 2 runs (153 to 168 atoms): 359 to 465 s each on 16 vCPUs (AMD EPYC).", "r²SCAN single point in our DFT code (168 atoms): 977 s on 16 vCPUs (Intel Xeon).", "r²SCAN single point in our DFT code (153 atoms): 159 s on 16 vCPUs (AMD EPYC)."]}